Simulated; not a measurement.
{"material": "amorphous Al₅₁P₂₉Li₂₀ oxide", "family": "silicate glasses and oxynitrides", "design": {"base": "Al", "second": "P", "second_percent": 29, "third": "Li", "third_percent": 20, "fourth": null, "fourth_percent": 0, "nitrogen": 0}, "nominal_atomic_percent": {"Al": 19.69, "Li": 7.72, "O": 61.39, "P": 11.2}, "method": "One cell of this glass, which learned potentials quenched from the melt and DFT then relaxed. One cell's values scatter about the glass's. Springs kept the hot anions from pairing. So fast a quench leaves more disorder than a real glass has, and the composition may really crystallise or unmix. VASP then calculated the cells in r²SCAN+rVV10 at one k-point, without spin. A cell counts as relaxed if no force is over 0.15 eV/Å. A learned potential proposes how the ions follow a strain or a field, and directions in which it slides are pinned. That can leave one cell's modulus a fifth too high. The moduli are Voigt's averages, an upper bound. Neighbours are counted within 1.32 times the cation's usual distance to its three nearest anions, and their means are over the cations. The mean bond length averages each kind of bond's median. The formation energy is from the elements' crystals and molecules, whose runs had their own cutoff and k-meshes, with no correction. The electrons' responses are plain r²SCAN's. The spectrum is of independent electrons on a finer mesh, with the empty bands raised by HSE06's shift. Tauc's line is fitted where α is 30,000 to 200,000 per cm, and no gap is given where it ends well below the cells' lowest transitions. The index is at 633 nm, from ε∞ in a finite field, with that spectrum's dispersion.", "check_against_measurements": {"summary": "Against measurements on dense films and bulk glasses of oxides and oxynitrides, this method's mean error, and its root-mean-square error in a change, were: density 1% low and 5% (45 cases); Young's modulus 18% low and 21% (29 cases); index 1% high and 3% (34 cases); dielectric constant κ 3% low and 37% (76 cases); Tauc gap 13% low and 23% (31 cases, and 1 with no value). Over amorphous materials of all sorts, they were 1% high and 2% for 50 bond lengths, and 1% high and 13% for 53 coordination numbers. No formation energy or thermal conductivity was compared.", "properties": {"density": {"bar": "met", "least_change_taken_as_resolved": "12%"}, "Young's modulus": {"bar": "missed, with an error in a change of 21% (23% among films), against a bar of 11% and 64% for predicting no change", "least_change_taken_as_resolved": "26%"}, "refractive index": {"bar": "missed, with an error in a change of 4.1% among films, against a bar of 3.5% and 19% for predicting no change", "least_change_taken_as_resolved": "7%"}, "dielectric constant κ": {"bar": "missed, with an error in a change of 37% (45% among films), against a bar of 15% and 90% for predicting no change", "least_change_taken_as_resolved": "45%"}, "Tauc gap": {"bar": "missed, with an error in a change of 23%, against a bar of 9% and 39% for predicting no change", "least_change_taken_as_resolved": "26%"}, "mean bond length": {"bar": "missed, with an error in a change of 2.7% among films, against a bar of 2% and 22% for predicting no change", "least_change_taken_as_resolved": "4%"}, "mean coordination number": {"bar": "missed, with an error in a change of 13% (15% among films), against a bar of 10% and 69% for predicting no change", "least_change_taken_as_resolved": "17%"}}}, "atoms_in_the_cell": {"Al": 19, "Li": 8, "O": 60, "P": 11}, "density_g_per_cm3": 2.588, "youngs_modulus_gpa": 76.619, "mean_coordination": 4.105, "mean_bond_length_angstrom": 1.752, "formation_energy_ev_per_atom": -2.873, "static_dielectric_constant": 6.315, "refractive_index": 1.547, "tauc_gap_ev": 6.767, "bulk_modulus_gpa": 52.269, "shear_modulus_gpa": 30.509, "electronic_dielectric_constant": 2.365, "hse06_gap_between_levels_at_gamma_ev": 5.969, "failures": [], "structure_from_the_learned_potential": {"cubic_cell_side_angstrom": 10.591, "positions_angstrom": {"Al": [[7.635, 6.364, 2.097], [8.079, 9.0, 8.635], [5.421, 5.109, 2.807], [7.218, 7.701, 6.596], [3.491, 5.806, 4.557], [1.439, 9.272, 9.417], [0.306, 6.995, 4.203], [6.619, 2.265, 1.887], [3.819, 3.493, 1.021], [8.488, 10.182, 5.39], [0.529, 10.293, 1.865], [1.022, 4.411, 4.111], [6.611, 4.968, 5.204], [5.118, 6.04, 10.575], [3.375, 10.068, 3.028], [2.489, 6.081, 1.675], [0.97, 9.72, 4.908], [2.905, 2.971, 8.864], [10.397, 7.048, 8.822]], "Li": [[7.389, 4.154, 8.379], [4.326, 0.678, 10.141], [10.434, 1.806, 5.082], [3.833, 3.351, 5.697], [2.116, 7.409, 6.941], [4.721, 0.658, 7.022], [9.291, 2.452, 7.779], [4.9, 8.243, 8.42]], "O": [[0.933, 8.066, 5.367], [0.966, 9.835, 0.339], [1.159, 5.458, 0.656], [8.311, 9.094, 6.748], [0.899, 1.426, 2.079], [7.817, 9.32, 4.001], [5.931, 7.792, 5.419], [1.969, 0.188, 5.909], [3.613, 2.398, 10.327], [10.076, 0.001, 4.892], [4.201, 6.459, 7.985], [6.475, 1.392, 0.374], [2.639, 7.731, 1.006], [3.666, 5.175, 0.492], [6.531, 1.465, 3.448], [9.596, 7.698, 3.311], [3.281, 9.415, 9.738], [7.987, 6.175, 5.894], [4.418, 9.272, 6.791], [1.633, 9.687, 3.213], [10.232, 5.445, 5.025], [5.294, 3.459, 1.998], [4.903, 7.792, 10.519], [2.324, 4.748, 5.243], [10.194, 3.528, 0.489], [10.103, 5.399, 9.435], [1.42, 2.577, 4.235], [6.198, 5.834, 1.289], [4.112, 9.683, 1.463], [4.939, 4.763, 4.606], [0.307, 1.862, 6.914], [6.787, 7.834, 8.267], [5.725, 4.98, 9.305], [9.095, 4.21, 6.979], [7.529, 1.006, 5.707], [7.722, 8.094, 1.842], [2.458, 3.418, 2.196], [7.0, 5.632, 3.564], [1.404, 7.676, 8.724], [2.691, 1.638, 7.739], [9.427, 9.944, 2.176], [4.354, 9.385, 4.272], [3.935, 3.965, 7.814], [8.182, 3.063, 1.84], [1.36, 6.015, 3.19], [7.763, 10.546, 9.355], [7.231, 3.326, 4.981], [9.408, 8.285, 9.404], [3.244, 1.24, 3.048], [5.564, 0.955, 8.712], [10.013, 6.613, 7.156], [0.994, 10.43, 8.183], [6.058, 4.964, 6.947], [3.881, 6.06, 2.839], [9.0, 5.428, 1.547], [7.68, 2.402, 8.929], [5.194, 1.909, 5.577], [3.521, 7.34, 5.427], [10.242, 3.823, 3.013], [1.378, 3.736, 9.353]], "P": [[8.64, 8.823, 2.822], [9.369, 5.526, 6.348], [9.376, 3.976, 1.793], [6.559, 1.935, 4.933], [4.553, 8.495, 5.511], [1.439, 0.894, 7.183], [4.923, 5.151, 7.969], [6.874, 1.212, 9.438], [0.483, 4.577, 10.249], [3.705, 8.632, 0.408], [1.988, 2.108, 2.884]]}}, "structure_relaxed_by_dft": {"cubic_cell_side_angstrom": 10.624, "positions_angstrom": {"Al": [[7.645, 6.378, 2.119], [8.085, 9.034, 8.654], [5.432, 5.115, 2.823], [7.238, 7.72, 6.614], [3.501, 5.801, 4.574], [1.469, 9.302, 9.454], [0.325, 7.012, 4.228], [6.648, 2.288, 1.88], [3.831, 3.503, 1.015], [8.513, 10.21, 5.405], [0.537, 10.309, 1.871], [1.012, 4.421, 4.105], [6.627, 4.982, 5.225], [5.134, 6.064, 10.623], [3.386, 10.096, 3.045], [2.493, 6.095, 1.686], [0.982, 9.741, 4.932], [2.914, 2.999, 8.883], [10.428, 7.09, 8.831]], "Li": [[7.395, 4.17, 8.382], [4.316, 0.672, 10.163], [10.472, 1.793, 5.104], [3.843, 3.333, 5.713], [2.174, 7.403, 6.986], [4.724, 0.655, 7.043], [9.315, 2.466, 7.809], [4.906, 8.276, 8.444]], "O": [[0.966, 8.083, 5.389], [0.97, 9.812, 0.353], [1.172, 5.472, 0.668], [8.32, 9.128, 6.768], [0.92, 1.41, 2.069], [7.849, 9.359, 4.01], [5.956, 7.825, 5.435], [1.963, 0.194, 5.935], [3.617, 2.411, 10.348], [10.112, 10.6, 4.922], [4.183, 6.488, 7.997], [6.501, 1.413, 0.367], [2.662, 7.745, 1.027], [3.682, 5.189, 0.5], [6.561, 1.505, 3.45], [9.633, 7.729, 3.368], [3.299, 9.436, 9.789], [8.011, 6.192, 5.913], [4.421, 9.286, 6.796], [1.64, 9.719, 3.231], [10.264, 5.46, 5.046], [5.31, 3.473, 1.993], [4.912, 7.813, 10.565], [2.32, 4.747, 5.241], [10.217, 3.573, 0.474], [10.166, 5.443, 9.461], [1.412, 2.582, 4.222], [6.208, 5.855, 1.308], [4.119, 9.707, 1.479], [4.954, 4.768, 4.623], [0.292, 1.845, 6.948], [6.795, 7.863, 8.282], [5.74, 5.044, 9.323], [9.114, 4.234, 7.001], [7.557, 1.008, 5.695], [7.765, 8.106, 1.874], [2.47, 3.403, 2.181], [7.011, 5.643, 3.584], [1.407, 7.715, 8.744], [2.69, 1.694, 7.725], [9.475, 9.95, 2.194], [4.357, 9.388, 4.282], [3.964, 3.992, 7.855], [8.213, 3.08, 1.827], [1.355, 6.03, 3.194], [7.764, 10.581, 9.376], [7.242, 3.338, 5.023], [9.41, 8.303, 9.411], [3.246, 1.234, 3.065], [5.565, 0.946, 8.749], [10.038, 6.628, 7.172], [1.063, 10.488, 8.239], [6.057, 5.022, 6.962], [3.879, 6.048, 2.853], [9.011, 5.45, 1.555], [7.674, 2.403, 8.934], [5.217, 1.899, 5.585], [3.556, 7.337, 5.435], [10.278, 3.844, 2.994], [1.393, 3.769, 9.389]], "P": [[8.682, 8.839, 2.85], [9.394, 5.545, 6.363], [9.4, 4.0, 1.784], [6.583, 1.945, 4.942], [4.568, 8.505, 5.52], [1.451, 0.908, 7.209], [4.93, 5.195, 7.993], [6.88, 1.215, 9.464], [0.497, 4.611, 10.279], [3.719, 8.652, 0.428], [1.995, 2.105, 2.882]]}}, "run_times": ["melt and quench on the learned potential PET-MAD-S 1.6 (with VASP's single points, to correct its pressure), 6 runs (98 to 99 atoms): 5,327 to 9,045 s each on 4 vCPUs (AMD EPYC).", "r²SCAN+rVV10 relaxation in VASP, 6 runs (98 to 99 atoms): 222 to 443 s each on 16 vCPUs (AMD EPYC, Intel Xeon).", "r²SCAN response to a field in VASP, 4 runs (98 to 99 atoms): 805 to 1,517 s each on 16 vCPUs (AMD EPYC, Intel Xeon).", "r²SCAN+rVV10 force constants in VASP, 4 runs (98 to 99 atoms): 491 to 682 s each on 16 vCPUs (AMD EPYC, Intel Xeon).", "r²SCAN+rVV10 elastic constants in VASP, 6 runs (98 to 99 atoms): 742 to 1,218 s each on 16 vCPUs (AMD EPYC, Intel Xeon).", "HSE06 levels in VASP, 4 runs (98 to 99 atoms): 117 to 228 s each on 16 vCPUs (AMD EPYC).", "r²SCAN optical spectrum in VASP, 4 runs (98 to 99 atoms): 509 to 971 s each on 16 vCPUs (AMD EPYC)."]}